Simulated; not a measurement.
{"subject": "Diffusion of one Mg adatom on Pd(111)", "series": ["Adatoms on Pd(111), in which the adatom changes", "Mg adatoms on metals' close-packed faces, in which the substrate's metal changes"], "substrate": "The cell has Pd₆₄ and one adatom, in 10.96 × 10.96 Å at 60°, and is 22.1 Å high. It was cut from the fcc crystal (a = 3.875 Å in PBEsol), with close-packed rows along x, and its lowest 32 atoms are held. The clean slab was relaxed in each semilocal method, also from one random shake, which found nothing lower by over 0.02 eV. No other reconstruction was tried, whatever the real face does.", "method": {"PBEsol": "Plane-wave PAW in the DFT code, with a cutoff of 420 eV (the middle of a smooth one), 3 × 3 k-points centred on Γ, Gaussian smearing of 0.15 eV extrapolated to zero, and a dipole correction. Sites and saddles were run without spin, unless a test of each found a lower magnetic state. Each site and saddle is converged to 0.03 eV/Å on DFT's own forces, and each saddle's DFT curvature along its path is negative or nearly zero, unless a doubt says otherwise. Forces had an SCF tolerance of 1e-6 eV an atom, which is looser than the default. Each energy had the default, and the program's search for lower electronic states. In a magnetic slab that search keeps the order of the slab's moments.", "r²SCAN+rVV10": "Converged in the same way at its own lattice constant (+0.4%), with a cutoff of 450 eV. Its points began at PBEsol's, and it had no search of its own for other sites or paths.", "RPBE": "Converged in the same way at its own lattice constant (+2.7%), with a cutoff of 420 eV. Its points began at PBEsol's, and it had no search of its own for other sites or paths.", "search": "The learned potential PET-MAD-S v1.6.0, corrected to this case's 9 PBEsol points, proposed the structures. From 6 unlike places it found 2 sites and traced 1 path between sites, and 4 exchanges with one surface atom, of which DFT followed the lowest if it came within about 0.6 eV of the hops. Every energy here is DFT's, but which sites a saddle joins, and the stability of each point in other directions, rest on that corrected potential. An exchange that DFT didn't follow can still end far below the adatom's lowest site.", "left_out": "The energies have no zero-point or thermal part, and no spin–orbit coupling. The cell is neutral, and the surface has no defects but those named."}, "known_errors": ["Against 87 measured barriers on flat faces, mostly of metals, r²SCAN+rVV10's median error is 26% (0.08 eV), more often too high than too low, which misses our mark of 20%. Between cases that share an adatom or a substrate and differ by over 0.1 eV, it has the right order in 169 of 186 pairs, with a mean error of 47% of the mean difference. The measurements have errors too, and those of different laboratories sometimes differ severalfold. On the 67 that all three have, the median errors are 25% in r²SCAN+rVV10, 26% in PBEsol and 19% in RPBE.", "Against 26 measured adsorption energies of metal atoms, nearly all on metals, r²SCAN+rVV10's median error is 26% (0.53 eV; always guessing the measured median gives 15%), and it binds too strongly in 21. That misses our mark of 10%.", "A harder search from other starts, begun on another potential, was made for 24 random cases of this sort. It changed none of 31 barriers by over 0.03 eV, and 2 more had a value in only one of the searches. Rearranged structures are only met by chance, and it met one over 0.1 eV below the usual search's lowest in 1 of those cases. In one its lowest site was 1.6 eV (20%) higher.", "In 15 random cases on flat metals, two more layers with a finer k-mesh and more vacuum changed barriers by a mean of 0.01 eV (2% of their mean size) and at most 0.03 eV, and adsorption energies by a mean of 0.04 eV (1% or less of their mean size) and at most 0.14 eV. In 1 case the larger cell gave no barrier. In one more the two cells' lowest sites were unlike structures, 2.8 eV apart.", "In 11 random cases on flat metals, a wider cell changed barriers by a mean of 0.01 eV (3% of their mean size) and at most 0.07 eV, and adsorption energies by a mean of 0.04 eV (1% of their mean size) and at most 0.11 eV. In one more the two cells' lowest sites were unlike structures, 1.1 eV apart."], "meanings": "An adsorption energy is from the clean slab and the free atom, and is negative where the atom binds. A barrier for hopping is the highest saddle on the lowest route that was found from the adatom's lowest site to a copy of it, less that site's energy. A structure counts as rearranged, and not as a site, if an atom of the slab has left its place, or if the adatom lies over 2 Å below where it would touch the slab from above (by covalent radii).", "doubts": ["Some of these results are doubtful; see the notes after them."], "energies_eV": {"barrier for hopping, in the easiest direction": {"PBEsol": 0.087, "r²SCAN+rVV10": 0.091, "RPBE": 0.077}, "adsorption energy": {"PBEsol": -3.016, "r²SCAN+rVV10": -3.067, "RPBE": -2.303}}, "agreement_between_methods": ["The barrier for hopping spans 0.014 eV among these 3 methods, or 16% of their mean size.", "The adsorption energy spans 0.764 eV among these 3 methods, or 27% of their mean size.", "They agree on the sign of each energy that more than one of them gives."], "rates_per_second": {"about": "At 25, 100, 250 and 400 °C, for crossing one copy of that saddle from the site that its barrier counts from, by transition-state theory with no tunnelling or recrossing. Every method takes PBEsol's prefactors, which treat the adatom alone, on a held slab, as a quantum harmonic oscillator. The prefactors haven't been checked against measurements, and an error of 0.1 eV in a barrier changes a rate 49-fold at 25 °C and 5.6-fold at 400 °C.", "hopping, in the easiest direction": {"prefactor": "3.0e12, 3.0e12, 3.0e12, 3.0e12 (from vibrations of 4.1, 4.1 and 8.6 THz at the site, and 5.4 and 8.7 THz across the saddle)", "note": "The barrier is under 3 kT from 25 °C in RPBE, and from 100 °C in PBEsol and r²SCAN+rVV10. The motion is then no longer by separate hops, and the rate is only a scale.", "PBEsol": "1.0e11, 2.0e11, 4.4e11, 6.7e11", "r²SCAN+rVV10": "8.7e10, 1.8e11, 4.0e11, 6.3e11", "RPBE": "1.5e11, 2.8e11, 5.5e11, 8.0e11", "fastest_over_slowest": "1.7, 1.5, 1.4, 1.3"}}, "routes_in_PBEsol": {"barrier for hopping, in the easiest direction": "Routes of this height span the whole plane. On the corrected potential one of them has 2 moves, of 1.6 and 1.6 Å, and advances by (-2.7, 0.0) Å."}, "sites_and_saddles_in_PBEsol": {"lowest site": {"place": "an hcp hollow (above an atom of the second layer)", "nearest_neighbours_A": "3 Pd at 2.52", "height_over_the_clean_slab's_outermost_atom_A": 1.93, "most_displaced_atom_of_the_slab": "Pd, by 0.05 Å", "adatom's_Bader_charge_e": 1.27, "adatom's_Hirshfeld_moment_muB": 0.0, "change_in_the_work_function_eV": -0.94, "atoms_around_the_adatom_A": "Mg 0.00 0.00 0.00; Pd 1.41 0.81 -1.93; Pd -1.41 0.81 -1.93; Pd 0.00 -1.63 -1.93; Pd 0.00 3.16 -1.90; Pd 2.74 -1.58 -1.90; Pd -2.74 -1.58 -1.90; Pd 0.00 0.00 -4.15"}, "saddle of the hop": {"energy_over_the_lowest_site_eV": 0.087, "place": "a bridge", "nearest_neighbours_A": "2 Pd at 2.46", "height_over_the_clean_slab's_outermost_atom_A": 1.93, "most_displaced_atom_of_the_slab": "Pd, by 0.09 Å", "adatom's_Bader_charge_e": 1.26, "adatom's_Hirshfeld_moment_muB": 0.0, "change_in_the_work_function_eV": -0.95, "adatom's_rough_share_of_the_motion_along_the_path": 0.96, "atoms_around_the_adatom_A": "Mg 0.00 0.00 0.00; Pd 0.69 1.28 -1.98; Pd -0.76 -1.24 -1.98; Pd 1.99 -1.15 -1.85; Pd -2.06 1.19 -1.85; Pd 3.40 1.21 -1.92; Pd 0.65 -3.55 -1.92; Pd -0.72 3.59 -1.92; Pd -3.47 -1.17 -1.92"}, "other site 1": {"energy_over_the_lowest_site_eV": 0.027, "place": "an fcc hollow (above no atom of the second layer)", "nearest_neighbours_A": "3 Pd at 2.53", "height_over_the_clean_slab's_outermost_atom_A": 1.94, "most_displaced_atom_of_the_slab": "Pd, by 0.04 Å", "adatom's_Bader_charge_e": 1.27, "adatom's_Hirshfeld_moment_muB": 0.0, "change_in_the_work_function_eV": -0.96, "atoms_around_the_adatom_A": "Mg 0.00 0.00 0.00; Pd -1.41 -0.81 -1.94; Pd 0.00 1.63 -1.94; Pd 1.41 -0.81 -1.94; Pd -2.74 1.58 -1.92; Pd 0.00 -3.16 -1.92; Pd 2.74 1.58 -1.92"}}, "clean_surface": {"work_function_eV": {"PBEsol": 5.4, "r²SCAN+rVV10": 5.29, "RPBE": 5.04}, "top_layer's_d_band_centre_from_the_Fermi_level_eV": {"PBEsol": {"Pd": -1.79}}, "largest_Hirshfeld_moment_of_an_atom_muB": {"PBEsol": 0.0, "r²SCAN+rVV10": 0.5, "RPBE": 0.41}}, "free_atom": {"moment_muB": {"PBEsol": 0.0, "r²SCAN+rVV10": 0.0, "RPBE": 0.0}}, "notes_on_the_results": {"doubts": ["The clean slab is magnetic in r²SCAN+rVV10 (up to 0.50 μB on an atom) and RPBE (up to 0.41 μB on an atom), but not in PBEsol. That magnetism may be an error of the functional, which its values then carry."]}, "run_times": ["r²SCAN+rVV10 relaxation of a bulk metal in the DFT code (1 atoms): 9 s on 8 vCPUs (AMD EPYC).", "r²SCAN+rVV10 relaxation of a clean slab (64 atoms): 696 s on 16 vCPUs (AMD EPYC).", "PBEsol relaxation of a bulk metal in the DFT code (1 atoms): 7 s on 8 vCPUs (AMD EPYC).", "PBEsol relaxation of a clean slab, 2 runs (64 atoms): 76 to 222 s each on 16 vCPUs (AMD EPYC).", "search for sites and paths on the learned potential PET-MAD-S v1.6.0 (65 atoms): 246 s on 8 vCPUs (AMD EPYC).", "PBEsol single points that steer the search in the DFT code, 2 runs (65 atoms): 9 to 14 s each on one H100.", "search for sites and paths on the learned potential PET-MAD-S v1.6.0, corrected to the DFT points so far, 3 runs (65 atoms): 78 to 135 s each on 8 vCPUs (AMD EPYC, Intel Xeon).", "PBEsol points that settle a minimum, and its search for lower states, in the DFT code, 2 runs (65 atoms): 35 to 36 s each on one H100.", "PBEsol points that settle a saddle, and its search for lower states, in the DFT code (65 atoms): 45 s on one H100.", "PBEsol single point of a clean slab, with the search for lower states, in the DFT code (64 atoms): 229 s on 16 vCPUs (AMD EPYC).", "PBEsol states of a free atom in the DFT code (1 atoms): 6 s on 8 vCPUs (AMD EPYC).", "PBEsol single points for the adatom's vibrations in the DFT code, 2 runs (65 atoms): 17 to 18 s each on one H100.", "r²SCAN+rVV10 single point of a clean slab, with the search for lower states, in the DFT code (64 atoms): 250 s on 16 vCPUs (AMD EPYC).", "r²SCAN+rVV10 states of a free atom in the DFT code (1 atoms): 36 s on 8 vCPUs (AMD EPYC).", "r²SCAN+rVV10 points that settle a minimum, and its search for lower states, in the DFT code, 2 runs (65 atoms): 33 to 38 s each on one H100.", "r²SCAN+rVV10 points that settle a saddle, and its search for lower states, in the DFT code (65 atoms): 38 s on one H100.", "RPBE relaxation of a bulk metal in the DFT code (1 atoms): 12 s on 8 vCPUs (AMD EPYC).", "RPBE relaxation of a clean slab, 2 runs (64 atoms): 30 to 203 s each on 16 vCPUs (AMD EPYC).", "RPBE single point of a clean slab, with the search for lower states, in the DFT code (64 atoms): 193 s on 16 vCPUs (AMD EPYC).", "RPBE states of a free atom in the DFT code (1 atoms): 7 s on 8 vCPUs (AMD EPYC).", "RPBE points that settle a minimum, and its search for lower states, in the DFT code, 2 runs (65 atoms): 31 to 36 s each on one H100.", "RPBE points that settle a saddle, and its search for lower states, in the DFT code (65 atoms): 44 s on one H100."]}